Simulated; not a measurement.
{"formula": "Ag4Au5Al", "space_group": "P4/mmm", "property": "optical response and colour of a metal", "method": {"name": "r²SCAN", "program": "dft", "known_error": "In our tests on 21 metals, its reflectance near 633 nm missed the measured one by 4 percentage points in the median, but by 19 to 28 in copper, TiN and AuAl₂, and in an earlier test by 38 in VN."}, "notes": ["The spectrum is that of independent particles, without local fields or spin–orbit coupling. The free electrons' damping isn't calculated, but taken as 0.1 eV. The transitions between bands are smeared by 0.1 eV, and their lifetimes, which would smooth peaks and dips, are left out.", "A reflectance is a flat surface's at normal incidence, and the colour is that of its mirror reflection in daylight. They and ε are means over polarisations. The film is free-standing and has that mean ε, and the sunlight is AM1.5G. The sphere is far smaller than the wavelength, and a value for a range is a mean over photon energy.", "r²SCAN puts the filled d bands of Ag and Au too high, so any transitions from them begin too low, in a true metal by some tenths of an eV.", "The lowest plasmon is taken as the first energy at which ε₁ rises through zero with an ε₂ under 2, or under 5 if that zero is sharp."], "values": {"unscreened_plasma_energy_of_free_electrons_eV": 7.32, "least_unscreened_plasma_energy_over_polarisations_eV": 6.81, "polarisation_of_plasmon_and_onset": "across c", "lowest_plasmon_eV": null, "interband_onset_eV": null, "reflectance_percent": {"450 nm": 64, "550 nm": 83, "633 nm": 84, "650 nm": 83}, "permittivity_at_633_nm": {"ε1": -19, "ε2": 9.5}, "interband_ε2": {"0.5 eV": 95, "0.75 eV": 53, "1 eV": 25, "1.25 eV": 14, "1.5 eV": 13, "2 eV": 8.1, "3 eV": 5.2, "5 eV": 4.1}, "plasmonic_quality_−ε1/ε2_at_633_nm": 2.1, "colour_CIELAB": {"L*": 93, "a*": -4, "b*": 13, "C*": 14}, "sunlight_absorbed_by_an_opaque_piece_percent": 18, "daylight_through_a_10_nm_film_percent": 39, "width_of_hyperbolic_range_eV": 0.0, "absorption_of_a_small_sphere_in_water_um2_per_um3": {"400 to 700 nm": 27, "700 to 1350 nm": 2.0}, "mean_interband_ε2_from_800_to_2500_nm": 33}, "structure": {"cell": {"a": 2.967, "c": 19.447}, "sites": [["Ag", "2g", 0, 0, 0.1025], ["Ag", "2g", 0, 0, 0.3072], ["Au", "1c", 0.5, 0.5, 0], ["Au", "2h", 0.5, 0.5, 0.205], ["Au", "2h", 0.5, 0.5, 0.4141], ["Al", "1b", 0, 0, 0.5]], "relaxed_in": "r²SCAN", "starting_structure": "a calculated one from the Alexandria database"}, "ground_state": {"method": "r²SCAN", "program": "dft", "energy_above_hull_meV_per_atom": 14, "magnetic_order": "none"}, "notes_on_the_results": {"notes": ["The free electrons' plasma energy is 7.32 eV (7.6 across c and 6.8 along c). The plasmon is given for light polarised across c, where the crystal conducts best. That polarisation's ε₁ first rises through zero at 6.17 eV, but with an ε₂ of 3.3 that is too damped to count as a plasmon. With such a loss a zero counts only if its width is under a fifth of its energy, and this one's width is more than that energy. That polarisation has no plasmon up to 22 eV.", "Up to 8 eV, the mean ε₂ of the transitions between bands has a local peak of 5.3 at 3.2 eV. For light polarised across c, the ε₂ of the transitions between bands is already over 1 at 0.3 eV, the lowest energy that is looked at, so no onset is given.", "At 633 nm, by axis, ε is −20 + 6.9i across c and −18 + 15i along c. Depending on the polarisation, it reflects 87% across c and 76% along c, a contrast of 11 points.", "The absorption of a small sphere of it in water has no strong, clear peak between 0.5 and 5 eV, but rises to 89 μm² per μm³ by 5 eV. The sphere's plasmon needs ε₁ near −3.5 and a small ε₂.", "From 6.07 eV to 6.17 eV, ε₁ is negative for one polarisation and positive for another. But to count as hyperbolic it has to be larger in size than ε₂ in both, and no such range is 0.05 eV wide. Within that stretch it comes nearest at 6.12 eV, where ε is −0.05 + 3.4i across c and 0.05 + 3.4i along c."]}, "run_times": {"this_property": ["r²SCAN single point with independent-particle optics (10 atoms, 484 k-points, 242-point k-mesh for the optics, 142 bands, k·p interpolation between the k-points): 1.7 min on 4 vCPUs (AMD EPYC)."]}}